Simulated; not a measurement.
{"formula": "Mg2Ge3O8", "space_group": "C2/m", "property": "point defect", "of": {"defect": "Al on Ge's site", "site": ["Ge", "2a", 0, 0, 0]}, "method": {"name": "HSE06 supercell at one k-point, with the atoms held where r²SCAN left them after a search in PBEsol, and corrected for its size", "program": "VASP 6.6.1, with our DFT code for the band gap and the permittivities, and pydefect 0.10.1 for the correction", "known_error": "Only two deep acceptors' levels were checked, which were 0.06 and 0.13 eV deeper than measured; it binds localised holes less deeply than our study in r²SCAN, by up to 2 eV in the widest gaps."}, "notes": ["Only the nearest neighbours are listed, so longer bonds may be left out.", "The remaining notes are on the crystal's structure and ground state.", "The gap in r²SCAN is typically 20 to 30% too narrow, by our tests."], "caution": "Some of these results are doubtful; see the notes after them.", "values": {"host_band_gap_eV": 5.32, "stable_charges": [0, -1], "further_charges_may_be_stable": true, "transition_levels": [{"charges": "0/-1", "above_valence_band_eV": 0.9, "below_conduction_band_eV": 4.41}]}, "structure": {"cell": {"a": 9.912, "b": 5.691, "c": 4.882, "beta": 102.67}, "sites": [["Mg", "4i", 0.2874, 0, 0.8953], ["Ge", "2a", 0, 0, 0], ["Ge", "4h", 0, 0.2603, 0.5], ["O", "4i", 0.0999, 0, 0.3728], ["O", "4i", 0.3946, 0, 0.5992], ["O", "8j", 0.1135, 0.2262, 0.8697]], "relaxed_in": "r²SCAN", "starting_structure": "a calculated one from the Alexandria database"}, "ground_state": {"method": "r²SCAN", "program": "our DFT code", "energy_above_hull_meV_per_atom": 37, "magnetic_order": "none"}, "notes_on_the_results": {"notes": ["Charges from +1 to −1 were calculated, in a supercell of 78 atoms whose images lie 9.8 Å apart. There, at one mean-value k-point, away from Γ, VASP relaxed ten defect structures with PBEsol, and then, with r²SCAN, the best at each charge that the defect held. A relaxation stops, often at its first step in the second functional, once it is predicted to gain under 4 meV more in the first or 8 meV in the second, and that gain is counted. One that runs out of steps may have up to 50 meV left. The size correction (after Kumagai and Oba) uses a static permittivity of 7.5 to 10.8 by axis. Of two sites it is on the one that is lowest at a charge of −1, by 0.10 eV in PBEsol. Its other charges were started only there, and on another site its levels may differ.", "VASP then ran HSE06 on two of the defect's structures and on the perfect cell, with the atoms held. Those are the states that were stable in r²SCAN or might become so, and the hybrid hasn't tested any other charge. The valence-band top is the perfect cell's highest level, moved by r²SCAN's step from its k-point to the true top, and the gap of 5.3 eV is HSE06's by our DFT code.", "As the Fermi level rises through the gap, the defect's charge goes from 0 to −1. (0/−1) lies 0.90 eV above the valence-band top and 4.41 eV below the conduction-band bottom. No positive state was found to be stable in the gap (but no starting structure put a second hole into the first one's distortion).", "Counting from the valence-band top, the study from r²SCAN's energies, in the same gap, has (0/−1) at 1.53 eV. That study's energy at a charge of 0 isn't plain r²SCAN's, whose self-interaction tends to spread a carrier. The trapped hole's energy is taken from its orbital, as calculated in the same structure without that carrier.", "At a charge of −1, it has 6 O at 1.87 to 1.91 Å, where Ge had 6 O at 1.87 to 1.91 Å. At a charge of 0, with one unpaired electron and 86% of the atoms' spin on two O, it has 6 O at 1.86 to 1.93 Å, where Ge had 6 O at 1.87 to 1.91 Å.", "With self-interaction taken out, the study in r²SCAN traps a hole 1.53 eV from the valence-band top, at a charge of 0. Methods can differ by half an eV or more on such a carrier, even on one structure.", "HSE06 often makes so wide a gap too narrow, by a few tenths of an eV or, in the widest, by over 2 eV, so levels may lie further from one edge or both than is given, and one just inside the true gap may be missed."]}, "run_times": {"this_property": ["Our DFT code, r²SCAN single point (13 atoms, 64 k-points): 5 s on 4 vCPUs (AMD EPYC 9R45).", "Our DFT code, HSE06 single point with band energies (13 atoms, 48 k-points, bands at 1 k-point): 29 s on 16 vCPUs (AMD EPYC).", "Our DFT code, r²SCAN single point with band energies (13 atoms, 150 k-points, bands at 4 k-points): 8 s on 4 vCPUs (Intel Xeon Platinum 8488C).", "Our DFT code, r²SCAN DFPT Γ-point phonons, permittivity and Born charges with their ground state (13 atoms, 64 k-points, further k-points of its own for the field's response): 82 s on 4 vCPUs (Intel Xeon Platinum 8259CL).", "pydefect, finite-size charge corrections, 18 runs: 2 to 3 s each on 4 vCPUs (AMD EPYC), summing to 41 s.", "Its runs, timed or not, include those on the perfect crystal, and the semilocal search for the defect's structures."]}}